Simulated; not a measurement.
{"formula": "PtAu2", "space_group": "I4/mmm", "property": "orbital make-up of the electronic states", "method": {"name": "r²SCAN, with Löwdin's projections of the states", "program": "our DFT code", "known_error": "In our tests on 61 crystals, our DFT code and VASP agreed within 0.05 eV on a centre and 1 point on a share nine times in ten, but another choice of orbitals often changes a share by 10 to 60% of itself, and typically moves a centre by 0.1 eV, or by 0.3 for an early metal's d and 0.7 for a metal's p."}, "notes": ["Our DFT code projects the states on free atoms' orbitals, made orthogonal by Löwdin's method, and our own script averages over energy, so counts and shares are approximate.", "A shell's centre is the mean energy of the middle 80% of its filled states, over all its element's atoms, and its marks are the means around their 10% and 90% points. Its count includes its share of the bonds, so a formally empty shell has one too.", "Energies are from the Fermi level, and states are counted down to −12 eV. A shell may have gaps between its marks, so its centre is a mean and needn't be a level. Weight in a distant band can pull a mark far out, and the centre too.", "Densities of states are of both spins, and are converged to about 5%, except beside narrow peaks and in dips. Those at the Fermi level are averaged over about 0.1 eV, so beside a steep edge they take in its tail.", "The rest of the states lies in shells that aren't named, such as most elements' outer s, or in no orbital, as between the atoms. Most metals' empty p shells aren't projected on, so their neighbours' counts and shares take in part of that weight.", "These states are calculated without spin–orbit coupling, which would split Au 5d and Pt 5d."], "caution": "The crystal's structure or ground state is in some doubt; see the notes after the results.", "values": {"filled_shells": {"Pt 5d": {"electrons_per_atom": 9.1, "centre_eV": -2.54, "lower_mark_eV": -5.5, "upper_mark_eV": -0.7}, "Au 5d": {"electrons_per_atom": 9.7, "centre_eV": -4.24, "lower_mark_eV": -6.3, "upper_mark_eV": -1.8}}, "states_at_the_fermi_level_per_eV_per_atom": 0.4, "mean_states_per_eV_per_atom_in_ranges_from_the_fermi_level": {"−1.5 to 0 eV": 1.15, "−0.3 to 0 eV": 0.42, "0 to 0.3 eV": 0.39, "0 to 1.5 eV": 0.29}, "shares_at_the_fermi_level_percent": {"Pt 5d": 45, "Au 5d": 21, "the rest": 34}, "states_at_the_fermi_level_per_eV_per_atom_of_its_element": {"Pt 5d": 0.54, "Au 5d": 0.13}}, "structure": {"cell": {"a": 2.862, "c": 12.228}, "sites": [["Pt", "2a", 0, 0, 0], ["Au", "4e", 0, 0, 0.3361]], "relaxed_in": "r²SCAN", "starting_structure": "a calculated one from the Alexandria database"}, "ground_state": {"method": "r²SCAN", "program": "our DFT code", "energy_above_hull_meV_per_atom": 31, "magnetic_order": "none"}, "notes_on_the_results": {"notes": ["Within 1.5 eV of the Fermi level the density of states, per eV and atom and averaged over about 0.1 eV, is highest (1.71) at −0.80 eV. Within 1.5 eV of the Fermi level it is lowest (0.23) at +1.30 eV.", "The remaining notes are on the crystal's structure and ground state.", "Another structure of this formula, one from Alexandria in space group P-3m1, lies 18 meV per atom below the crystal."]}, "run_times": {"this_property": ["Our DFT code, r²SCAN single point with density of states (3 atoms, 13×13×13 k-mesh, 23×23×23 k-mesh for the density of states): 33 s on 4 vCPUs (Intel Xeon)."]}}